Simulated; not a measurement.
{"formula": "Ba2CeTa2N6", "space_group": "I4/mmm", "property": "band gap", "method": {"name": "HSE06, without phonons or spin–orbit coupling, but for the values that name the coupling", "program": "dft", "known_error": "In our three tests on gaps that end in an empty f level, HSE06 without spin–orbit coupling lay 0 to 1.1 eV above the measured optical gap."}, "notes": ["HSE06's band edges were sought on its k-mesh, at points where the ground state's bands lie at or near their edges, and where its own levels pointed to a narrower gap. So a place that symmetry doesn't fix is usually taken from those bands, and is only rough.", "The change that spin–orbit coupling makes to the gap is from HSE06 made self-consistent with it.", "Coordinates of k are in the reciprocal axes of the conventional cell."], "structure": {"cell": {"a": 4.046, "c": 21.379}, "sites": [["Ba", "4e", 0, 0, 0.1837], ["Ce", "2a", 0, 0, 0], ["Ta", "4e", 0, 0, 0.407], ["N", "4e", 0, 0, 0.3195], ["N", "8g", 0, 0.5, 0.0693]], "relaxed_in": "r²SCAN", "starting_structure": "a calculated one, made by putting other elements into a structure from the Materials Project or the Crystallography Open Database and relaxing it with the learned potential PET-OMat"}, "values": {"band_gap_eV": 1.63, "gap_type": "indirect", "valence_top_at": "near k = (0.33, 0.33, 0)", "conduction_bottom_at": "zone-boundary point k = (0.5, 0.5, 0.5)", "least_direct_gap_eV": 1.92, "least_direct_gap_at": "zone-boundary point k = (0.5, 0.5, 0)", "band_gap_with_spin_orbit_eV": 1.61, "least_direct_gap_with_spin_orbit_eV": 1.88}, "ground_state": {"method": "r²SCAN", "program": "dft", "energy_above_hull_meV_per_atom": 0, "band_gap_eV": 1.13, "band_gap_with_spin_orbit_eV": 1.09, "magnetic_order": "none"}, "run_times": {"this_property": ["HSE06 single point with band energies, 2 runs (11 atoms): 28 s (25 k-points, bands at 4 k-points) and 5.1 min (147 k-points, bands at 8 k-points) on 16 vCPUs.", "HSE06+SOC single point with band energies (11 atoms, 25 k-points, bands at 4 k-points): 89 s on 16 vCPUs (AMD EPYC).", "Together these used 1.9 vCPU-hours."]}}